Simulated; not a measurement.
{"formula": "PbBr2", "space_group": "Pnma", "property": "surface energy and band edges", "of": {"face": "(1 0 0)", "termination": "Br, with Br at 1.00 Å and Pb at 1.74 Å beneath it as cut"}, "method": {"name": "r²SCAN+rVV10 on a slab, with HSE06 for the band edges that are marked so", "program": "dft", "known_error": "In our tests on ten faces, ionisation energies were on average 0.4 eV off in HSE06 and 0.8 in r²SCAN, and up to 1.1 and 1.7 too low (MgO), and seven faces' affinities 0.3 and 0.4 eV off on average, and up to 0.9 and 1.2; the surface energy is untested."}, "notes": ["The band edges are the crystal's own, and leave out the face's states in the gap.", "The cut breaks 13.3 Pb–Br (3.18 to 3.26 Å) bonds per nm², for the two new faces together.", "The slab is bare and stoichiometric. A learned potential (PET-OMat) chose its cut and starting positions, from which r²SCAN+rVV10 relaxed it, with its middle held. A reconstruction may have been missed.", "The remaining notes are on the crystal's structure and ground state.", "Without spin–orbit coupling, the gap in r²SCAN+rVV10 of a halide of Tl or Pb is typically about 10% too narrow.", "With spin–orbit coupling a gap in r²SCAN+rVV10 is usually too narrow, so it needn't be nearer the real one than the gap without."], "values": {"surface_energy_J_per_m2": 0.39, "ionisation_energy_eV": 7.36, "electron_affinity_eV": 3.82, "ionisation_energy_hse06_eV": 7.72, "electron_affinity_hse06_eV": 3.66, "gap_at_face_eV": 3.3, "empty_surface_states_below_conduction_bottom_eV": 0.23, "tensile_surface_stress_averaged_over_directions_N_per_m": 0.6, "outer_atoms_move_out_from_slab_middle_A": {"Br": -0.22}}, "structure": {"cell": {"a": 8.005, "b": 4.725, "c": 9.581}, "sites": [["Pb", "4c", 0.2344, 0.25, 0.0896], ["Br", "4c", 0.0172, 0.25, 0.8384], ["Br", "4c", 0.1419, 0.25, 0.4206]], "relaxed_in": "r²SCAN+rVV10", "starting_structure": "a calculated one from the Materials Project", "slab": {"atoms": 36, "thickness_A": 24.0, "surface_cell": {"a": 4.72, "b": 9.58, "gamma": 90.0}}}, "ground_state": {"method": "r²SCAN+rVV10", "program": "dft", "energy_above_hull_meV_per_atom": 0, "magnetic_order": "none"}, "notes_on_the_results": {"notes": ["The values leave out spin–orbit coupling, which takes the crystal's gap from 3.54 to 2.89 eV, and can move both band edges.", "Another cut of this face gives 0.33 J/m²."]}, "run_times": {"this_property": ["The learned potential PET-OMat, first guess at the structure, which DFT may not use (12 atoms): 21 s on 4 vCPUs (AMD EPYC).", "The learned potential PET-OMat, screening and relaxations of candidate slabs, 3 runs (at most 128 atoms): from 61 s (1 face) to 7.5 min (13 faces) on 16 vCPUs (AMD EPYC), summing to 9.6 min.", "r²SCAN+rVV10 relaxation in a fixed cell, 8 runs (8 k-points, cell with vacuum): from 13 s (24 atoms, 6 steps) to 53 s (24 atoms, 13 steps) on 16 vCPUs, summing to 4.4 min.", "r²SCAN+rVV10 single point, 7 runs (cell with vacuum): from 7 s (24 atoms, 10 k-points) to 34 s (36 atoms, 15 k-points) on 16 vCPUs, summing to 1.9 min.", "r²SCAN+rVV10 single point, 8 runs: from 9 s (12 atoms, 45 k-points) to 86 s (24 atoms, 15 k-points, cell with vacuum) on 4 vCPUs (Intel Xeon), summing to 3.2 min.", "r²SCAN+rVV10 single point with band energies, 4 runs (36 atoms, cell with vacuum): from 19 s (15 k-points, bands at 18 k-points) to 43 s (15 k-points, bands at 22 k-points) on 16 vCPUs, summing to 2.1 min.", "r²SCAN+rVV10 single point with band energies, 2 runs (12 atoms, bands at 1 k-point): 16 s (16 k-points) and 19 s (45 k-points) on 4 vCPUs (Intel Xeon).", "HSE06 single point with band energies (12 atoms, 16 k-points, bands at 7 k-points): 25 s on 16 vCPUs (Intel Xeon).", "HSE06 single point, 4 runs (24 atoms, cell with vacuum): from 31 s (3 k-points) to 1.7 min (6 k-points) on 16 vCPUs, summing to 3.8 min.", "Together these used 6.2 vCPU-hours.", "These runs were for 4 cuts of its faces together."]}}